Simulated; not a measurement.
{"material": "amorphous SiO₂/largely crystalline HfO₂ with an oxide layer of 75% Ti and 25% W", "family": "dipole layers between amorphous silica and largely crystalline hafnia", "design": {"dopant": "W", "codopant": "Ti", "share": 75}, "added_cations_1e14_per_cm2": {"Ti": 5.44, "W": 1.81}, "method": "Learned potentials made this structure. NEP89 quenched the two films, and PET-MAD relaxed them, and then, with every mass set to 25 u, melted the middle of the stack at 5000 K, held it at 3200 K for 4.5 ps, cooled it to 1400 K in 9 ps and then to 100 K, and relaxed it. r²SCAN at 500 eV (PAW, Γ point, dipole correction) then relaxed it for up to 12 steps, towards 0.12 eV/Å. Atoms tagged 0 stayed where the potentials put them, and those tagged 2 moved as one body. The undoped stacks' and crystalline oxides' values were calculated beforehand in the DFT code, with the same PAW files. A threshold shift is the vacuum step of a blank, which is the same stack with a layer of HfO₂, less this stack's.", "check_against_measurements": "This method missed its check: for six elements, differences between mean shifts were 0.32 V off, where 0.25 was allowed and predicting no change gives 0.44. That supports a large change's direction, and not its size. The other quantities are unchecked. Measured with Ti alone, in other stacks: about +0.25 V for 1 nm of its oxide (Maeng et al., Applied Physics Letters 96, 082905, 2010). No measured shift was compared for W.", "limits": "There is no silicon channel, gate metal or fixed charge, and the layer was put at the interface by hand. The potentials have no explicit long-range electrostatics. PET-MAD's energies favour large dipoles more than r²SCAN's do, so it probably exaggerates differences between layers. The slab's free faces can set its gap. The melt's height is fixed by an assumed volume for each oxide, which the added thickness mostly repeats.", "note": "This is one small glass. Its step scatters from glass to glass by 0.6 to 1.2 V, depending on the layer, so only the mean of many is a prediction. A state's shares are as the DFT code divides it among the atoms, and another division would give other shares.", "zero_of_the_shifts": "The blank only adds HfO₂ to HfO₂, which should shift nothing, yet its vacuum step lies 0.26 ± 0.05 V from that of the stack with no layer, for an unknown cause. So the zero of these shifts is unsure by about that much, and those from the blank were mostly more negative than the measured ones. This layer's mean shift is negative from the blank and positive from the stack with no layer, so the calculation doesn't show which way it moves a threshold.", "threshold_shift_of_all_cells_V": {"mean": -0.244, "standard_error": 0.078, "cells": 125, "mean_from_the_stack_with_no_layer": 0.011}, "r2SCAN": {"vacuum_step_hafnia_less_silica_eV": -2.184, "slab_gap_eV": 3.117, "highest_filled_state_shares": {"Si": 0.04, "O": 0.95, "Hf": 0.0, "Ti": 0.01, "W": 0.0}, "lowest_empty_state_shares": {"Si": 0.0, "O": 0.2, "Hf": 0.0, "Ti": 0.7, "W": 0.09}, "threshold_shift_V": 0.163, "largest_force_left_eV_per_angstrom": 0.074, "dopants": {"Ti": {"effective_coordination_number": 4.24, "oxygen_bond_angstrom": 1.847, "share_of_its_oxygens_on_Si": 0.35, "share_of_its_oxygens_on_Hf": 0.25}, "W": {"effective_coordination_number": 4.17, "oxygen_bond_angstrom": 1.81, "share_of_its_oxygens_on_Si": 0.11, "share_of_its_oxygens_on_Hf": 0.44}}, "Si_O_Si_bridges": 45, "oxygens_on_one_Si": 7, "O_O_bonds": 0}, "structure_from_the_learned_potentials": {"cell_angstrom": [10.5, 10.5, 29.0], "elements": "Si O O Si O O Si O O O O O O O O O O O Si Si O Si O O O O Si Si O O Si O O Si Si O Si O Si Si O O O O Si Si O O O O O O O Si Si O O O Si Si Si O O Si O O O Si O O O Si O Hf Hf O Hf O O O Hf O O Hf O O O O O O Hf Hf Hf O O O O Hf O Hf Hf O O Hf Hf O O Hf O Hf Hf O Hf O Hf O Hf O O O O O Hf O O Hf O O O Hf O O O O O O O O O O O Hf O Hf Ti O W O O Ti O O O O O W O O O O Ti O O O Ti O Ti O Ti O", "tags": "11011001011100100110111101100100010001010000011110010010001101101000101011122212211221222112121122221112122112222112111122112212112121122122111211111111111111111111111111", "positions_angstrom": [[4.158, 10.142, 12.025], [3.525, 7.005, 9.374], [6.627, 9.704, 5.225], [9.442, 2.109, 11.772], [9.625, 3.255, 12.932], [6.718, 4.893, 7.419], [4.509, 2.993, 8.132], [5.891, 2.912, 8.975], [7.6, 8.615, 7.517], [0.085, 0.975, 12.05], [8.52, 3.484, 16.516], [8.989, 8.44, 9.652], [5.556, 5.339, 5.082], [1.045, 4.351, 5.743], [7.278, 10.415, 9.623], [8.348, 3.036, 8.082], [1.243, 9.675, 5.356], [7.317, 4.832, 10.012], [1.073, 6.027, 10.986], [0.204, 8.68, 6.133], [2.669, 0.155, 11.663], [7.015, 0.253, 11.198], [5.442, 0.526, 11.473], [4.127, 9.535, 9.544], [4.457, 6.346, 7.202], [7.946, 1.486, 11.713], [4.638, 7.974, 10.148], [7.862, 9.688, 6.302], [9.864, 2.401, 6.046], [0.942, 4.718, 10.056], [4.021, 10.445, 8.242], [7.293, 3.114, 5.634], [2.915, 6.08, 5.109], [0.692, 3.178, 9.673], [3.371, 5.82, 8.264], [4.822, 3.277, 6.553], [7.117, 3.914, 8.663], [0.786, 7.359, 10.098], [1.555, 5.878, 5.998], [6.612, 5.609, 11.272], [3.652, 4.265, 8.682], [3.831, 10.454, 5.121], [1.917, 5.953, 7.58], [3.85, 1.557, 8.331], [6.113, 4.17, 6.08], [1.3, 0.625, 11.003], [6.226, 8.015, 9.63], [0.019, 5.917, 12.246], [4.194, 10.388, 13.622], [1.891, 1.73, 5.974], [5.171, 9.845, 7.26], [1.682, 2.044, 10.282], [8.015, 0.734, 6.791], [0.844, 2.901, 6.479], [7.584, 8.034, 12.794], [9.223, 9.119, 5.624], [2.683, 10.059, 7.406], [0.941, 3.118, 8.092], [0.082, 8.647, 9.35], [7.499, 8.866, 9.113], [2.395, 0.167, 5.92], [4.339, 8.554, 11.687], [8.878, 8.298, 13.791], [8.362, 2.306, 6.612], [0.694, 9.991, 10.022], [4.749, 7.971, 5.203], [0.517, 7.113, 5.741], [4.431, 6.442, 5.587], [7.69, 6.692, 11.866], [0.293, 8.938, 7.74], [9.746, 2.79, 10.322], [5.069, 9.499, 5.661], [7.93, 8.887, 18.316], [6.544, 1.873, 19.816], [9.147, 0.068, 18.519], [3.708, 8.931, 22.099], [4.825, 7.183, 22.387], [6.19, 0.18, 23.86], [2.386, 3.936, 19.69], [3.706, 5.437, 22.099], [4.823, 0.182, 22.385], [6.401, 6.6, 16.107], [10.323, 5.348, 18.3], [7.488, 8.926, 23.488], [3.708, 1.934, 22.097], [10.353, 7.178, 20.256], [8.958, 5.429, 22.099], [6.234, 1.926, 21.901], [8.632, 0.176, 23.91], [10.377, 3.63, 20.275], [9.073, 7.176, 18.561], [2.24, 8.93, 23.492], [1.074, 5.407, 19.86], [3.384, 3.684, 23.911], [4.88, 5.431, 18.365], [5.105, 3.613, 20.23], [8.632, 3.674, 23.909], [4.822, 3.685, 22.385], [8.637, 7.178, 23.916], [7.485, 1.925, 23.486], [3.779, 0.108, 18.484], [7.785, 5.46, 18.048], [10.392, 1.912, 18.322], [2.237, 1.932, 23.487], [3.962, 7.333, 18.334], [0.941, 3.682, 23.861], [8.959, 8.926, 22.098], [1.285, 8.873, 19.735], [9.188, 7.226, 16.449], [10.076, 7.178, 22.391], [10.072, 3.677, 22.386], [0.988, 8.921, 21.908], [7.488, 5.427, 23.488], [10.368, 0.138, 20.206], [6.551, 8.908, 19.817], [3.389, 7.184, 23.918], [1.27, 1.898, 19.785], [7.614, 7.076, 20.015], [5.104, 0.313, 20.158], [5.172, 8.964, 18.38], [6.236, 8.924, 21.904], [6.196, 7.178, 23.861], [3.952, 3.578, 18.449], [7.877, 1.726, 18.14], [6.191, 3.681, 23.859], [2.237, 5.433, 23.491], [2.349, 0.101, 20.024], [0.984, 1.926, 21.903], [7.639, 3.67, 19.857], [9.155, 3.6, 18.486], [6.235, 5.428, 21.903], [6.153, 3.978, 15.986], [0.985, 5.426, 21.905], [10.423, 8.854, 18.301], [5.462, 2.197, 18.044], [3.383, 0.184, 23.91], [8.957, 1.925, 22.095], [3.919, 6.492, 13.958], [0.946, 7.177, 23.866], [0.942, 0.182, 23.861], [7.682, 0.166, 20.054], [6.4, 5.419, 19.758], [5.085, 7.185, 20.21], [10.073, 0.176, 22.386], [10.039, 4.872, 13.641], [5.058, 8.969, 15.866], [9.647, 8.654, 15.447], [2.804, 1.909, 18.456], [3.058, 4.079, 16.585], [4.87, 0.151, 15.256], [2.668, 8.954, 18.166], [9.227, 10.185, 16.281], [3.482, 4.138, 13.85], [2.556, 5.827, 11.659], [1.131, 5.227, 14.824], [2.886, 5.188, 15.203], [3.528, 6.631, 16.329], [0.83, 8.607, 15.205], [6.466, 1.136, 15.436], [6.283, 7.86, 13.704], [7.548, 5.158, 16.098], [5.888, 4.646, 12.387], [5.162, 6.371, 11.0], [3.781, 0.652, 16.51], [5.222, 7.416, 15.089], [2.364, 6.939, 19.542], [4.149, 5.452, 12.455], [8.596, 5.374, 14.517], [6.866, 2.399, 16.598], [7.484, 9.41, 11.983]]}, "structure_after_r2SCAN": {"cell_angstrom": [10.5, 10.5, 29.0], "elements": "Si O O Si O O Si O O O O O O O O O O O Si Si O Si O O O O Si Si O O Si O O Si Si O Si O Si Si O O O O Si Si O O O O O O O Si Si O O O Si Si Si O O Si O O O Si O O O Si O Hf Hf O Hf O O O Hf O O Hf O O O O O O Hf Hf Hf O O O O Hf O Hf Hf O O Hf Hf O O Hf O Hf Hf O Hf O Hf O Hf O O O O O Hf O O Hf O O O Hf O O O O O O O O O O O Hf O Hf Ti O W O O Ti O O O O O W O O O O Ti O O O Ti O Ti O Ti O", "tags": "11011001011100100110111101100100010001010000011110010010001101101000101011122212211221222112121122221112122112222112111122112212112121122122111211111111111111111111111111", "positions_angstrom": [[4.185, 10.046, 12.069], [3.532, 6.989, 9.383], [6.627, 9.704, 5.225], [9.495, 1.993, 11.774], [9.756, 3.128, 12.928], [6.718, 4.893, 7.419], [4.509, 2.993, 8.132], [5.884, 2.924, 8.985], [7.6, 8.615, 7.517], [0.123, 0.848, 12.037], [8.618, 3.17, 16.515], [9.01, 8.407, 9.647], [5.556, 5.339, 5.082], [1.045, 4.351, 5.743], [7.296, 10.362, 9.692], [8.348, 3.036, 8.082], [1.243, 9.675, 5.356], [7.363, 4.803, 10.007], [1.09, 5.951, 11.006], [0.204, 8.68, 6.133], [2.727, 0.128, 11.701], [7.053, 0.166, 11.276], [5.486, 0.435, 11.586], [4.154, 9.527, 9.542], [4.457, 6.346, 7.202], [7.989, 1.398, 11.786], [4.657, 7.954, 10.123], [7.862, 9.688, 6.302], [9.864, 2.401, 6.046], [0.952, 4.611, 10.127], [4.021, 10.445, 8.242], [7.293, 3.114, 5.634], [2.915, 6.08, 5.109], [0.703, 3.092, 9.675], [3.371, 5.82, 8.264], [4.822, 3.277, 6.553], [7.117, 3.914, 8.663], [0.768, 7.252, 10.082], [1.555, 5.878, 5.998], [6.656, 5.561, 11.263], [3.652, 4.265, 8.682], [3.831, 10.454, 5.121], [1.917, 5.953, 7.58], [3.85, 1.557, 8.331], [6.113, 4.17, 6.08], [1.354, 0.533, 11.002], [6.247, 7.977, 9.627], [0.071, 5.839, 12.302], [4.189, 10.149, 13.684], [1.891, 1.73, 5.974], [5.171, 9.845, 7.26], [1.698, 1.947, 10.257], [8.015, 0.734, 6.791], [0.844, 2.901, 6.479], [7.64, 7.913, 12.807], [9.223, 9.119, 5.624], [2.683, 10.059, 7.406], [0.941, 3.118, 8.092], [0.106, 8.576, 9.344], [7.52, 8.838, 9.118], [2.395, 0.167, 5.92], [4.352, 8.477, 11.671], [8.925, 8.103, 13.828], [8.362, 2.306, 6.612], [0.787, 9.868, 10.043], [4.749, 7.971, 5.203], [0.517, 7.113, 5.741], [4.431, 6.442, 5.587], [7.769, 6.616, 11.832], [0.293, 8.938, 7.74], [9.761, 2.663, 10.315], [5.069, 9.499, 5.661], [8.009, 8.52, 18.334], [6.631, 1.519, 19.814], [9.231, -0.292, 18.536], [3.817, 8.543, 22.109], [4.934, 6.795, 22.398], [6.299, -0.208, 23.871], [2.476, 3.591, 19.642], [3.816, 5.048, 22.11], [4.932, -0.206, 22.396], [6.465, 6.272, 16.068], [10.402, 4.982, 18.31], [7.598, 8.537, 23.499], [3.817, 1.546, 22.108], [10.438, 6.8, 20.268], [9.067, 5.041, 22.11], [6.344, 1.538, 21.912], [8.742, -0.212, 23.921], [10.475, 3.252, 20.284], [9.154, 6.811, 18.572], [2.349, 8.542, 23.503], [1.154, 5.034, 19.872], [3.493, 3.296, 23.922], [4.977, 5.063, 18.374], [5.194, 3.229, 20.229], [8.742, 3.286, 23.92], [4.932, 3.297, 22.396], [8.747, 6.79, 23.927], [7.594, 1.537, 23.497], [3.858, -0.291, 18.499], [7.85, 5.128, 18.046], [10.497, 1.547, 18.328], [2.346, 1.544, 23.498], [4.038, 6.944, 18.371], [1.05, 3.294, 23.872], [9.069, 8.537, 22.109], [1.37, 8.495, 19.745], [9.295, 6.92, 16.464], [10.186, 6.789, 22.401], [10.182, 3.289, 22.397], [1.098, 8.533, 21.919], [7.597, 5.038, 23.499], [10.463, -0.229, 20.219], [6.641, 8.537, 19.826], [3.498, 6.796, 23.929], [1.368, 1.53, 19.792], [7.707, 6.706, 20.036], [5.202, -0.059, 20.157], [5.248, 8.563, 18.402], [6.345, 8.536, 21.915], [6.305, 6.79, 23.872], [4.04, 3.216, 18.408], [7.978, 1.38, 18.146], [6.3, 3.292, 23.87], [2.346, 5.045, 23.502], [2.438, -0.278, 20.04], [1.094, 1.538, 21.914], [7.743, 3.311, 19.858], [9.254, 3.231, 18.483], [6.345, 5.04, 21.914], [6.246, 3.647, 15.976], [1.095, 5.038, 21.916], [10.505, 8.49, 18.322], [5.576, 1.872, 18.029], [3.493, -0.204, 23.921], [9.066, 1.537, 22.106], [3.927, 6.333, 13.994], [1.055, 6.789, 23.877], [1.051, -0.206, 23.872], [7.77, -0.194, 20.06], [6.492, 5.051, 19.765], [5.181, 6.797, 20.235], [10.183, -0.212, 22.397], [10.138, 4.73, 13.657], [5.291, 8.73, 15.905], [9.737, 8.364, 15.478], [2.921, 1.534, 18.5], [3.185, 3.768, 16.536], [4.964, -0.119, 15.275], [2.744, 8.573, 18.181], [9.312, 9.877, 16.336], [3.544, 3.984, 13.786], [2.588, 5.788, 11.659], [1.199, 4.997, 14.875], [2.971, 4.943, 15.197], [3.627, 6.347, 16.368], [0.917, 8.321, 15.204], [6.569, 0.852, 15.4], [6.325, 7.638, 13.676], [7.628, 4.842, 16.091], [5.946, 4.597, 12.385], [5.202, 6.309, 10.986], [3.868, 0.306, 16.549], [5.314, 7.181, 15.095], [2.447, 6.563, 19.576], [4.198, 5.377, 12.424], [8.663, 5.142, 14.532], [6.967, 2.078, 16.593], [7.532, 9.323, 12.06]]}, "run_times": ["melt and quench of 2 cells with the learned potential PET-MAD, 64 runs (170 atoms): 3,708 to 6,446 s each on 4 vCPUs (AMD EPYC).", "r²SCAN relaxation, 128 runs (170 atoms): 111 to 1,023 s each on 16 vCPUs (AMD EPYC, Intel Xeon).", "HSE06 single point, 4 runs (170 atoms): 633 to 946 s each on 16 vCPUs (AMD EPYC, Intel Xeon)."]}